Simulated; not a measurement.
{"formula": "Zr3Al2", "space_group": "P4_2/mnm", "property": "phonon-limited electrical resistivity", "method": {"name": "Harmonic phonons and their coupling to the electrons by linear response in r²SCAN, without spin–orbit coupling, and then the Boltzmann equation, whose result our own script scales to the converged plasma energy", "program": "dft", "known_error": "In our tests it gave 0.35 to 1.6 times the measured resistivities of 37 compounds, and typically 0.85 times."}, "notes": ["The mesh of phonons stands for a supercell 13 Å wide. The electrons' smearing of 0.4 eV, with which the phonons were calculated, can hide a weak charge-density wave. For the sums over the Fermi surface, the phonons and their coupling were interpolated onto a much denser mesh.", "The resistivity that is given without an axis is the inverse of the conductivity's mean over directions, the mean free path is a mean too, and the plasma energy a root mean square.", "In our tests on 20 superconductors, λ in r²SCAN was typically 1.5 times the value inferred from experiment."], "caution": "Some of these results are doubtful; see the notes after them.", "structure": {"cell": {"a": 7.66, "c": 6.977}, "sites": [["Zr", "4d", 0, 0.5, 0.25], ["Zr", "4f", 0.1582, 0.1582, 0], ["Zr", "4g", 0.3025, 0.6975, 0], ["Al", "8j", 0.3792, 0.3792, 0.2151]], "relaxed_in": "r²SCAN", "starting_structure": "a calculated one from the Materials Project"}, "values": {"resistivity_300K_microohm_cm": 120, "resistivity_by_axis_300K_microohm_cm": {"a": 180, "c": 69}, "resistivity_rise_300K_percent_per_K": 0.35, "resistivity_77K_microohm_cm": 22, "resistivity_of_8nm_wire_along_best_of_three_axes_300K_microohm_cm": 75, "current_weighted_mean_free_path_300K_nm": 1.7, "drude_lifetime_300K_fs": 5.5, "electronic_thermal_conductivity_by_wiedemann_franz_300K_W_per_m_K": 6.2, "plasma_energy_eV": 2.7, "plasma_energy_by_axis_eV": {"a": 2.2, "c": 3.6}, "root_mean_square_fermi_speed_1e6_m_per_s": 0.22, "states_of_both_spins_at_fermi_level_per_eV_per_atom": 1.19, "electron_phonon_coupling_lambda": 0.98, "transport_electron_phonon_coupling": 0.92, "phonon_energy_below_which_half_of_the_transport_coupling_lies_meV": 13, "phonon_energy_below_which_half_of_the_resistivity_at_77K_lies_meV": 11}, "measured": ["Measured: resistivity 85 μΩ cm (293 K)."], "ground_state": {"method": "r²SCAN", "program": "dft", "energy_above_hull_meV_per_atom": 37, "magnetic_order": "none"}, "notes_on_the_results": {"notes": ["The density of states is averaged over much less than 0.1 eV, and a mean over that range differs from it.", "In μΩ cm, the resistivity is 1207 times the transport coupling, λ_tr, over the square of the plasma energy in eV, times 0.97 for how fully 300 K excites the phonons, and times 0.82 for the rest: the current favours the states that scatter least, and the bands change within kT of the Fermi level. The rise with temperature and the value at 77 K are by Ziman's formula, which at 77 K lay 10 to 80% above the full Boltzmann equation in our tests.", "The mean free path is so short that a real crystal's resistivity would begin to saturate, below the value given. The wire is a square one along c, the best of three directions at right angles, whose walls scatter every electron diffusely. Wires in other directions may differ: in our two tests on cubic metals, they gave up to 7% more in NiAl, and about twice as much in ReO₃.", "The mean free path isn't scaled to the converged plasma energy, and its convergence with the mesh for the Fermi surface wasn't checked. With an eighth of the points on the mesh for the Fermi surface, the resistivity comes out 2% lower, and changes by up to 3% along single directions, and the wire's differs by 3%. The full mesh's density of states is within 3% of the converged one. The phonons' own mesh wasn't refined. At q = (0, 0, 0.5), q = (0.5, 0, 0) and q = (0.5, 0.5, 0.5) in the reciprocal axes of the cell that is given, where a distortion would double the primitive cell, the phonons are merely interpolated, so an instability there could be missed.", "The Fermi level lies on a narrow peak, where the density of states is 27% above its mean over about 0.2 eV either way. The smeared phonons don't feel that peak, and scattering would wash it out, so λ may be too high. Spin fluctuations are left out, and if they are strong here they would add to the resistivity.", "The remaining notes are on the crystal's structure and ground state.", "Learned potentials relaxed some other structures of this formula and put them higher, and DFT didn't calculate them, so one may still be lower."]}, "run_times": {"this_property": ["r²SCAN single point (20 atoms, 36 k-points): 12 s on 4 vCPUs (AMD EPYC).", "r²SCAN single point (20 atoms, 250 k-points): 9 s on 16 vCPUs (AMD EPYC).", "r²SCAN relaxation (20 atoms, 96 k-points, 4 steps): 7 s on 16 vCPUs (AMD EPYC).", "r²SCAN DFPT electron–phonon coupling with its ground state, Boltzmann resistivity and Eliashberg equations (20 atoms, 108 k-points, 4-point q-mesh, 2,048-point fine k- and q-mesh): 93 min on 60 vCPUs (Intel Xeon).", "Together these used 93 vCPU-hours."]}}